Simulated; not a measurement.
{"formula": "BaSr6Mg6", "space_group": "Immm", "property": "orbital make-up of the electronic states", "method": {"name": "r²SCAN, with Löwdin's projections of the states", "program": "our DFT code", "known_error": "In our tests on 61 crystals, our DFT code and VASP agreed within 0.05 eV on a centre and 1 point on a share nine times in ten, but another choice of orbitals often changes a share by 10 to 60% of itself, and typically moves a centre by 0.1 eV, or by 0.3 for an early metal's d and 0.7 for a metal's p."}, "notes": ["Our DFT code projects the states on free atoms' orbitals, made orthogonal by Löwdin's method, and our own script averages over energy, so counts and shares are approximate.", "A shell's centre is the mean energy of the middle 80% of its filled states, over all its element's atoms, and its marks are the means around their 10% and 90% points. Its count includes its share of the bonds, so a formally empty shell has one too.", "Energies are from the Fermi level, and states are counted down to −17 eV. A shell may have gaps between its marks, so its centre is a mean and needn't be a level. Weight in a distant band can pull a mark far out, and the centre too.", "Densities of states are of both spins, and are converged to about 5%, except beside narrow peaks and in dips. Those at the Fermi level are averaged over about 0.1 eV, so beside a steep edge they take in its tail.", "The rest of the states lies in shells that aren't named, such as most elements' outer s, or in no orbital, as between the atoms. Most metals' empty p shells aren't projected on, so their neighbours' counts and shares take in part of that weight.", "The empty d shells of Ba and Sr are projected on for the shares, and not for the counts.", "The d shells of Ba and Sr are wide enough to take in part of the neighbours' states, so their weight at the Fermi level can be too high.", "These states are calculated without spin–orbit coupling, which would split Ba 5p."], "structure": {"cell": {"a": 6.922, "b": 12.209, "c": 12.292}, "sites": [["Ba", "2a", 0, 0, 0], ["Sr", "4g", 0, 0.3449, 0], ["Sr", "4h", 0, 0.3188, 0.5], ["Sr", "4i", 0, 0, 0.3332], ["Mg", "4j", 0.5, 0, 0.2329], ["Mg", "8k", 0.25, 0.25, 0.25]], "relaxed_in": "r²SCAN", "starting_structure": "a calculated one from the Alexandria database"}, "values": {"filled_shells": {"Ba 5p": {"electrons_per_atom": 6.0, "centre_eV": -14.74, "lower_mark_eV": -14.8, "upper_mark_eV": -14.7}}, "states_at_the_fermi_level_per_eV_per_atom": 1.03, "mean_states_per_eV_per_atom_in_ranges_from_the_fermi_level": {"−1.5 to 0 eV": 0.64, "−0.3 to 0 eV": 0.85, "0 to 0.3 eV": 1.12, "0 to 1.5 eV": 1.05}, "shares_at_the_fermi_level_percent": {"Sr 4d": 55, "Ba 5d": 9, "the rest": 36}, "states_at_the_fermi_level_per_eV_per_atom_of_its_element": {"Ba 5d": 1.19, "Sr 4d": 1.23}}, "ground_state": {"method": "r²SCAN", "program": "our DFT code", "energy_above_hull_meV_per_atom": 90, "magnetic_order": "none"}, "notes_on_the_results": {"notes": ["Within 1.5 eV of the Fermi level the density of states, per eV and atom and averaged over about 0.1 eV, is highest (1.22) at +0.50 eV. Within 1.5 eV of the Fermi level it is lowest (0.42) at −1.25 eV."]}, "run_times": {"this_property": ["Our DFT code, r²SCAN single point with density of states, 2 runs (13 atoms, 6×6×6 k-mesh, 11×11×11 k-mesh for the density of states): 67 to 80 s each on 16 vCPUs (AMD EPYC).", "Of these, the runs added for the analysis of the shells (methods run: r²SCAN) used 18 vCPU-minutes.", "Of these, the runs added for the analysis of the Fermi level (methods run: r²SCAN) used 21 vCPU-minutes.", "A calculation may also rest on runs that weren't added for it."]}}